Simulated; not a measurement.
{"formula": "MnFeV4O12", "space_group": "C2", "property": "vacancy", "of": {"defect": "O vacancy", "charge": 0}, "method": {"name": "r²SCAN+U (U = 1.7 eV on Mn, 2.5 eV on Fe and 1 eV on V) supercell, relaxed in a fixed cell", "program": "dft", "known_error": ""}, "notes": ["Only the neutral defect was calculated, though in a crystal with a gap a charged one may cost less.", "An element's sites are numbered in the order in which the structure lists them.", "The remaining notes are on the crystal's structure and ground state.", "In our tests on oxides, the gap in r²SCAN with a U missed measured ones by 0.5 eV on average, and was about as often too wide as too narrow.", "r²SCAN+U can choose the wrong magnetic order, or give one to a crystal that really has none."], "caution": "Some of these results are doubtful; see the notes after them.", "structure": {"cell": {"a": 10.046, "b": 9.096, "c": 5.819, "beta": 110.56}, "sites": [["Mn", "2a", 0, -0.0004, 0], ["Fe", "2b", 0, 0.8239, 0.5], ["V", "4c", 0.2008, 0.5004, 0.4911], ["V", "4c", 0.2025, 0.3221, 0.9941], ["O", "4c", 0.1189, 0.8346, 0.8891], ["O", "4c", 0.1198, 0.9904, 0.399], ["O", "4c", 0.1374, 0.4165, 0.1986], ["O", "4c", 0.1404, 0.4039, 0.6992], ["O", "4c", 0.1437, 0.6714, 0.4689], ["O", "4c", 0.1508, 0.1493, 0.9745]], "relaxed_in": "r²SCAN+U (U = 1.7 eV on Mn, 2.5 eV on Fe and 1 eV on V)", "starting_structure": "a calculated one from the Materials Project"}, "values": {"formation_energy_with_its_atom_put_in_its_element_eV": null, "element_as": null, "change_of_net_moment_muB": null}, "ground_state": {"method": "r²SCAN+U", "program": "dft", "energy_above_hull_meV_per_atom": 8, "magnetic_order": "ferromagnetic"}, "notes_on_the_results": {"notes": ["Those differ slightly, which adds to the error of any difference between the runs, and can by itself fail a check.", "Its energy isn't settled. It changes how the orbitals are filled over 5.0 Å away, so the supercell has left the crystal's state. In a supercell of 72 atoms that repeats every 10.0 Å, the calculation gave 3.67 eV for the vacancy on O5, against O₂'s fitted energy. The cell's net moment changed by +2.00 μB. A lone vacancy's energy in this crystal may be very different, so nothing here counts as a value. A learned potential (PET-OMat) gave DFT its first guess."]}, "run_times": {"this_property": ["The learned potential PET-OMat, relaxations of a supercell with a vacancy (71 atoms, 6 defect positions): 4.5 min on 16 vCPUs (AMD EPYC).", "r²SCAN+U single point, 10 runs (spin-polarised): from 15 s (18 atoms, 108 k-points) to 4.3 min (71 atoms, 6 k-points) on 16 vCPUs, summing to 26 min.", "r²SCAN+U single point (18 atoms, 24 k-points, spin-polarised): 22 s on 4 vCPUs (Intel Xeon).", "r²SCAN+U relaxation in a fixed cell, 18 runs (6 k-points, spin-polarised): from 2.0 min (71 atoms, 7 steps) to 9.5 min (71 atoms, 28 steps) on 16 vCPUs, summing to 83 min.", "r²SCAN+U single point (71 atoms, 6 k-points, spin-polarised): 18 min on 16 vCPUs (AMD EPYC).", "r²SCAN+U relaxation in a fixed cell, with its SCF unconverged (71 atoms, 6 k-points, spin-polarised): 8.0 min on 16 vCPUs (AMD EPYC).", "r²SCAN+U relaxation in a fixed cell (71 atoms, 6 k-points, spin-polarised, 21 steps): 2.3 h on 32 vCPUs (Intel Xeon).", "Together these used 112 vCPU-hours.", "Its runs, timed or not, include those on the perfect crystal, but not any shared ones behind its element's energy."]}}